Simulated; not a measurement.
{"formula": "Cs2PbI4", "space_group": "C2/m", "property": "relaxed structure and formation energy", "method": {"name": "r²SCAN+rVV10", "program": "dft"}, "notes": ["A learned potential took the relaxation's first steps, and DFT finished it. No distortion of lower symmetry was looked for, except any that an order of spins or orbitals brings, so the crystal may be unstable against one.", "The values with spin–orbit coupling rest on a further run, with no atom moved. All the others leave it out. In our tests on four compounds of Pb, formation energies lay 0.12 eV per atom below measured enthalpies on average without the coupling, and 0.03 below with it.", "The hull is built from a list of measured and predicted phases of these elements, in the same method. Most of those were relaxed by a learned potential and then loosely by DFT, which in a few left the potential's cell as it was.", "Without spin–orbit coupling, which lowers free atoms of Tl, Pb, Bi and Po, the cohesive energy is too high.", "A label such as I1 counts that element's sites, in the structure's order.", "The formation energy is relative to bcc Cs, fcc Pb and solid I₂.", "Without spin–orbit coupling, the gap in r²SCAN+rVV10 of a halide of Tl or Pb is typically about 10% too narrow.", "With spin–orbit coupling a gap in r²SCAN+rVV10 is usually too narrow, so it needn't be nearer the real one than the gap without."], "values": {"formation_energy_eV_per_atom": -1.349, "energy_above_hull_meV_per_atom": 20, "cohesive_energy_eV_per_atom": 2.84, "band_gap_eV": 2.77, "gap_is_direct": false, "least_direct_gap_eV": 2.94, "density_g_per_cm3": 4.97, "volume_Å3_per_atom": 46.85, "magnetic_order": "none", "formation_energy_with_spin_orbit_eV_per_atom": -1.303, "band_gap_with_spin_orbit_eV": 2.15, "least_direct_gap_with_spin_orbit_eV": 2.29, "dimensions_of_bonding": 3, "is_polar": false, "nearest_neighbours_Å": {"Pb–I": 3.22, "Cs–I": 3.84}, "neighbours": {"Cs": "8 I at 3.84 to 4.12 Å", "Pb": "6 I (2 at 3.22 and 4 at 3.24 Å) [PbI₆ octahedron, angles 83 to 97°]", "I1": "1 Pb at 3.22 Å and 5 Cs (2 at 3.87, 2 at 4.00 and 1 at 4.12 Å)", "I2": "2 Pb at 3.24 Å (97° apart) and 3 Cs (2 at 3.84 and 1 at 3.90 Å)"}, "lowest_mixture_of_other_formulas": [{"formula": "CsPbI3", "space_group": "Pnma", "share_of_atoms": 0.714, "formation_energy_eV_per_atom": -1.196, "structure_is_from": "the Materials Project"}, {"formula": "CsI", "space_group": "Pm-3m", "share_of_atoms": 0.286, "formation_energy_eV_per_atom": -1.802, "structure_is_from": "the Materials Project"}], "energy_above_that_mixture_meV_per_atom": 20}, "structure": {"cell": {"a": 14.594, "b": 4.865, "c": 10.219, "beta": 115.31}, "sites": [["Cs", "4i", 0.3429, 0, 0.3313], ["Pb", "2a", 0, 0, 0], ["I", "4i", 0.0642, 0, 0.3434], ["I", "4i", 0.3416, 0, 0.9491]], "relaxed_in": "r²SCAN+rVV10", "before_relaxation": {"source": "a calculated one from the Alexandria database", "space_group": "C2/m", "cell": {"a": 15.266, "b": 4.961, "c": 10.326, "beta": 115.49}, "sites": [["Cs", "4i", 0.3418, 0, 0.3282], ["Pb", "2a", 0, 0, 0], ["I", "4i", 0.0585, 0, 0.3423], ["I", "4i", 0.3463, 0, 0.9488]]}}, "notes_on_the_results": {"notes": ["Through its 6 I, Pb shares edges with 2 Pb. That count leaves out Cs.", "Another structure of this formula, one from Alexandria in space group Pbam, lies 18 meV per atom above the crystal.", "No moments survive from a start with parallel spins.", "The band gap is indirect, from a point near k = (0.05, 0.31, −0.24) to the zone-boundary point k = (1, 0, 0). The least direct gap lies at the zone-boundary point k = (1, 0, 0). Here k is in the reciprocal axes of the conventional cell."], "on_the_method": {"known_error": "On compounds with a large volume per atom in our tests, it missed measured formation enthalpies by 0.06 eV per atom and volumes by 1.7% on average. Its competing phases and elements may have used any of our builds. Put on one zero, their energies agreed within 0.13 meV per atom in nine of ten, but about one magnetic run in fifty ended in another state."}}, "run_times": {"relaxation_and_ground_state": ["The learned potential PET-MAD, first guess at the structure, which DFT may not use (7 atoms): 11 s on 4 vCPUs (AMD EPYC).", "r²SCAN+rVV10 single point, 2 runs (7 atoms): 10 s (24 k-points) and 21 s (30 k-points, spin-polarised) on 4 vCPUs (Intel Xeon).", "r²SCAN+rVV10 relaxation (7 atoms, 30 k-points, 6 steps): 25 s on 4 vCPUs (Intel Xeon).", "r²SCAN+rVV10 relaxation (7 atoms, 120 k-points, 2 steps): 10 s on 16 vCPUs (Intel Xeon).", "r²SCAN+rVV10 single point with band energies (7 atoms, 30 k-points, bands at 90 k-points): 14 s on 16 vCPUs (Intel Xeon).", "r²SCAN+rVV10 single point with band energies, 2 runs (7 atoms, 30 k-points): 15 s (bands at 15 k-points) and 25 s (bands at 49 k-points) on 4 vCPUs (Intel Xeon).", "r²SCAN+rVV10+SOC single point with band energies, 2 runs (7 atoms, 24 k-points): 9 s (bands at 11 k-points) and 11 s (with a search for the band edges over many further k-points) on 16 vCPUs (Intel Xeon).", "Together these used 19 vCPU-minutes."]}}